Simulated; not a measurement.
{"formula": "CaAu11Al", "space_group": "C2/m", "property": "optical response and colour of a metal", "method": {"name": "r²SCAN", "program": "dft", "known_error": "In our tests on 21 metals, its reflectance near 633 nm missed the measured one by 4 percentage points in the median, but by 19 to 28 in copper, TiN and AuAl₂, and in an earlier test by 38 in VN."}, "notes": ["The spectrum is that of independent particles, without local fields or spin–orbit coupling. The free electrons' damping isn't calculated, but taken as 0.1 eV. The transitions between bands are smeared by 0.1 eV, and their lifetimes, which would smooth peaks and dips, are left out.", "A reflectance is a flat surface's at normal incidence, and the colour is that of its mirror reflection in daylight. They and ε are means over polarisations. The film is free-standing and has that mean ε, and the sunlight is AM1.5G. The sphere is far smaller than the wavelength, and a value for a range is a mean over photon energy.", "r²SCAN puts the filled d bands of Au too high, so any transitions from them begin too low, in a true metal by some tenths of an eV.", "The lowest plasmon is taken as the first energy at which ε₁ rises through zero with an ε₂ under 2, or under 5 if that zero is sharp."], "values": {"unscreened_plasma_energy_of_free_electrons_eV": 5.2, "least_unscreened_plasma_energy_over_polarisations_eV": 4.42, "polarisation_of_plasmon_and_onset": "in the direction in which the crystal conducts best", "lowest_plasmon_eV": null, "interband_onset_eV": null, "reflectance_percent": {"450 nm": 52, "550 nm": 67, "633 nm": 73, "650 nm": 73}, "permittivity_at_633_nm": {"ε1": -14, "ε2": 13}, "interband_ε2": {"0.5 eV": 106, "0.75 eV": 53, "1 eV": 39, "1.25 eV": 32, "1.5 eV": 21, "2 eV": 12, "3 eV": 8.0, "5 eV": 5.1}, "plasmonic_quality_−ε1/ε2_at_633_nm": 1.1, "colour_CIELAB": {"L*": 85, "a*": 0, "b*": 13, "C*": 13}, "sunlight_absorbed_by_an_opaque_piece_percent": 29, "daylight_through_a_10_nm_film_percent": 35, "width_of_hyperbolic_range_eV": 0.0, "absorption_of_a_small_sphere_in_water_um2_per_um3": {"400 to 700 nm": 25, "700 to 1350 nm": 3.3}, "mean_interband_ε2_from_800_to_2500_nm": 45}, "structure": {"cell": {"a": 5.524, "b": 13.277, "c": 7.076, "beta": 110.07}, "sites": [["Ca", "2a", 0, 0, 0], ["Au", "2c", 0, 0, 0.5], ["Au", "4e", 0.25, 0.25, 0], ["Au", "8j", 0.0842, 0.3949, 0.22], ["Au", "8j", 0.1685, 0.1699, 0.3496], ["Al", "2d", 0, 0.5, 0.5]], "relaxed_in": "r²SCAN", "starting_structure": "a calculated one from the Alexandria database"}, "ground_state": {"method": "r²SCAN", "program": "dft", "energy_above_hull_meV_per_atom": 15, "magnetic_order": "none"}, "notes_on_the_results": {"notes": ["The free electrons' plasma energy is 5.20 eV (5.9 at 29° from c, 5.2 along b and 4.4 at 49° from a). The plasmon is given for light polarised in the direction in which the crystal conducts best. That polarisation's ε₁ first rises through zero at 6.28 eV, but with an ε₂ of 3.3 that is too damped to count as a plasmon. With such a loss a zero counts only if its width is under a fifth of its energy, and this one's width is 4.63 eV. That polarisation has no plasmon up to 22 eV.", "For light polarised in the direction in which the crystal conducts best, the ε₂ of the transitions between bands is already over 1 at 0.3 eV, the lowest energy that is looked at, so no onset is given.", "At 633 nm, depending on the polarisation, the reflectance runs from 71 to 75%, a contrast of 4 points.", "The absorption of a small sphere of it in water has no strong, clear peak between 0.5 and 5 eV, but rises to 87 μm² per μm³ by 5 eV. The sphere's plasmon needs ε₁ near −3.5 and a small ε₂.", "From 6.17 eV to 6.38 eV, ε₁ is negative for one polarisation and positive for another. But to count as hyperbolic it has to be larger in size than ε₂ in both, and no such range is 0.05 eV wide. Within that stretch it comes nearest at 6.31 eV, where ε is −0.15 + 3.0i at 9° from a and 0.17 + 3.2i nearly perpendicular to the ab plane."]}, "run_times": {"this_property": ["r²SCAN single point with independent-particle optics (13 atoms, 240 k-points, 189 bands, k·p interpolation between the k-points): 75 s on 16 vCPUs (Intel Xeon)."]}}